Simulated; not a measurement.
{"formula": "MgZn3Se4", "space_group": "P-43m", "property": "a calculation that gave no result", "of": {"calculation": "a search for hops in a learned potential", "settings": {"ion": "Se", "by": "interstitial"}}, "method": {"name": "a search for hops in a learned potential, for the crystal as relaxed in r²SCAN", "program": "UPET 0.3.1, and the DFT code"}, "notes": ["The remaining notes are on the crystal's structure and ground state.", "The gap in r²SCAN is typically 20 to 30% too narrow, by our tests."], "structure": {"cell": {"a": 5.738}, "sites": [["Mg", "1a", 0, 0, 0], ["Zn", "3c", 0, 0.5, 0.5], ["Se", "4e", 0.2562, 0.2562, 0.2562]], "relaxed_in": "r²SCAN", "starting_structure": "an ordered model of a disordered alloy, made by putting other elements into a structure from the Materials Project or the Crystallography Open Database and relaxing it with the learned potential PET-OMat"}, "ground_state": {"method": "r²SCAN", "program": "dft", "energy_above_hull_meV_per_atom": 14, "magnetic_order": "none"}, "notes_on_the_results": {"notes": ["No barrier is given for interstitial Se, since the learned potential PET-MAD lets the extra Se bond to another, as a neutral atom would and an ion wouldn't, so it may have missed the ion's own hops. So DFT had no sound path to calculate. The search ran in the learned potential PET-MAD, in a supercell of 64 atoms that repeats every 11.5 Å, with the crystal's lattice held. The interstitial and its saddles were then relaxed again in a cell of 256 atoms (19.9 Å), whose energies are given. The potential has no notion of charge. The interstitial can rest in several forms. Form A is a pair of Se atoms 2.40 Å apart that share one Se site. Form B, which is 0.52 eV higher, is at (0.27, 0.47, 0.47), with 1 Zn at 2.28 Å and 2 Se at 2.49 to 2.65 Å. Form C, which is 0.55 eV higher, is a pair of Se atoms 2.33 Å apart that share one Se site. Form D, which is 0.53 eV higher, is a pair of Se atoms 2.48 Å apart that share one Se site. Energies are counted from the interstitial's lowest form. The interstitial's lowest hops are one from form A to form A, in which 3 atoms move together, by 1.64, 1.24 and 1.24 Å, with its saddle at 0.22 eV; one from form A to form A, of 1.78 Å along ⟨110⟩, at 0.36 eV. Of 40 candidate hops, 2 were followed to a saddle. As the potential relaxes them, without DFT, the hops that it followed to a saddle cross the crystal along ⟨110⟩ at 0.22 eV. That figure doesn't count as a value. Every barrier, place, length and energy here, but the perfect crystal's, comes from structures that the learned potential relaxed and DFT didn't. In the supercell the potential has 0.24 eV for the saddle that limits its own easiest path, and on the same structures, with no atom moved, a second potential, PET-OMat, has 0.14 eV."]}, "run_times": {"this_calculation": ["The learned potential PET-MAD, relaxations and nudged elastic bands for an interstitial's hops (65 atoms, at least 2 paths, minima and saddles relaxed again with 257 atoms): 2.9 min on 16 vCPUs (AMD EPYC)."]}}